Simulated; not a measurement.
{"formula": "Ta2VS6", "space_group": "Cm", "property": "one free layer's structure and bands, and the energy to peel it off the crystal", "method": {"name": "r²SCAN+rVV10, with HSE06 for the gap that is marked so", "program": "dft", "known_error": "Layers with moments or a Hubbard U are all but untested against measurement, and in our tests of r²SCAN+rVV10 on others its exfoliation energies lay within the wide scatter of measurements for three crystals and 35% under the one measurement for a fourth, the gaps of 11 monolayers were on average a fifth narrower than tunnelling spectra give on a substrate (which itself narrows them), and the ionisation energies of three dichalcogenides were within 0.15 eV of the usual values on a substrate, so that with the narrow gaps their affinities came out 0.4 to 0.6 eV too large, while wide-gap BN's ionisation energy was 1.5 eV too small. Those tests were all without HSE06."}, "notes": ["The gap is called direct or indirect in the zone of the layer's magnetic cell.", "X lies along the layer's a, and Y along its b.", "Here k is in the reciprocal vectors of the layer's cell.", "The layer's other figures leave out spin–orbit coupling.", "The free layer keeps the order of spins that it has within the crystal, and no other was tried.", "The shortest contact between the crystal's layers is S–S.", "The layer was relaxed with about 14 Å of vacuum between its images, keeping its symmetry, and wasn't tested for distortions or unstable vibrations. Its cell is converged to about 0.3% by its stress, with any steps made between relaxations in fixed cells.", "The space group and the ground state are the bulk crystal's, as are the sizes of the errors in the later notes, though their warnings about the method hold for the layer too.", "The remaining notes are on the crystal's structure and ground state.", "Without a U, the gap in r²SCAN+rVV10 of a compound with moments on an open d shell can be several times too narrow.", "r²SCAN+rVV10 can choose the wrong magnetic order, or give one to a crystal that really has none."], "caution": "Some of these results are doubtful; see the notes after them.", "values": {"exfoliation_energy_meV_per_Å2": 21.6, "exfoliation_energy_meV_per_atom": 68, "layer_band_gap_eV": 0.58, "layer_gap_is_direct": null, "layer_least_direct_gap_eV": 0.62, "layer_least_direct_gap_at": "a point near k = (0.12, 0.17)", "layer_band_gap_hse06_eV": 1.09, "layer_band_gap_with_spin_orbit_eV": 0.51, "layer_ionisation_energy_eV": 6.42, "layer_electron_affinity_eV": 5.84, "layer_magnetic_order": "antiferromagnetic", "layer_thickness_between_outermost_nuclei_Å": 3.07, "layer_strain_when_freed_percent": 0.0, "layer_spacing_in_the_crystal_Å": 6.13, "shortest_contact_between_layers_Å": 3.58}, "structure": {"free_layer": {"layer_group_in_its_standard_setting": "p-62m", "cell": {"a": 9.889, "b": 11.402, "gamma": 90.0}, "columns": ["element", "x", "y", "height_Å", "moment_within_its_sphere_μB"], "atoms": [["Ta", 0.1667, 0.2501, 0.0, 0.09], ["Ta", 0.1667, 0.7501, 0.0, -0.09], ["Ta", 0.3333, 0.0001, 0.0, 0.09], ["Ta", 0.3333, 0.5001, 0.0, -0.09], ["Ta", 0.6667, 0.0001, 0.0, 0.09], ["Ta", 0.6667, 0.5001, 0.0, -0.09], ["Ta", 0.8333, 0.2501, 0.0, 0.09], ["Ta", 0.8333, 0.7501, 0.0, -0.09], ["V", 0.0, 0.0, 0.0, 1.42], ["V", 0.0, 0.5, 0.0, -1.42], ["V", 0.5, 0.25, 0.0, 1.42], ["V", 0.5, 0.75, 0.0, -1.42], ["S", 0.1645, 0.4178, -1.534, 0.03], ["S", 0.1645, 0.9178, -1.534, -0.03], ["S", 0.3355, 0.1678, -1.534, -0.01], ["S", 0.3355, 0.6678, -1.534, 0.01], ["S", 0.6645, 0.1678, -1.534, -0.01], ["S", 0.6645, 0.6678, -1.534, 0.01], ["S", 0.8355, 0.4178, -1.534, 0.03], ["S", 0.8355, 0.9178, -1.534, -0.03], ["S", 0.0, 0.1643, -1.532, -0.03], ["S", 0.0, 0.6643, -1.532, 0.03], ["S", 0.5, 0.4143, -1.532, -0.03], ["S", 0.5, 0.9143, -1.532, 0.03], ["S", 0.0, 0.1643, 1.532, -0.03], ["S", 0.0, 0.6643, 1.532, 0.03], ["S", 0.5, 0.4143, 1.532, -0.03], ["S", 0.5, 0.9143, 1.532, 0.03], ["S", 0.1645, 0.4178, 1.534, 0.03], ["S", 0.1645, 0.9178, 1.534, -0.03], ["S", 0.3355, 0.1678, 1.534, -0.01], ["S", 0.3355, 0.6678, 1.534, 0.01], ["S", 0.6645, 0.1678, 1.534, -0.01], ["S", 0.6645, 0.6678, 1.534, 0.01], ["S", 0.8355, 0.4178, 1.534, 0.03], ["S", 0.8355, 0.9178, 1.534, -0.03]], "relaxed_in": "r²SCAN+rVV10"}, "bulk_crystal": {"cell": {"a": 5.707, "b": 9.878, "c": 6.416, "beta": 107.26}, "sites": [["Ta", "4b", 0, 0.1667, 0], ["V", "2a", 0.5002, 0, 0.0005], ["S", "2a", 0.7457, 0, 0.7504], ["S", "2a", 0.9126, 0, 0.2508], ["S", "4b", 0.2524, 0.1644, 0.7503], ["S", "4b", 0.4193, 0.1645, 0.2506]], "relaxed_in": "r²SCAN+rVV10", "starting_structure": "a calculated one, made by putting other elements into a structure from the Materials Project or the Crystallography Open Database and relaxing it with the learned potential PET-OMat"}}, "ground_state": {"method": "r²SCAN+rVV10", "program": "dft", "energy_above_hull_meV_per_atom": 17, "magnetic_order": "antiferromagnetic"}, "notes_on_the_results": {"notes": ["The layer's gap comes out indirect, with its valence top at a point near k = (0.36, 0.5) and its conduction bottom at Y, but by under 0.1 eV, too little for the method to settle.", "In HSE06, by the DFT code, at the same positions and without spin–orbit coupling, the layer's gap is 1.09 eV. The crystal's gap in HSE06 is 1.05 eV.", "In the DFT code's r²SCAN+rVV10, the layer's gap is 0.51 eV with spin–orbit coupling and 0.58 eV without. The run with the coupling was started with the spins along the layer's normal.", "The cell given is the layer's magnetic one, with 4 times the area of its chemical cell.", "The remaining notes are on the crystal's structure and ground state.", "The crystal lies 17 meV per atom above another structure of this formula, one from Alexandria in space group C2/m.", "A non-collinear magnetic order, of which none was calculated, is likely to be lower."]}, "run_times": {"this_property": ["r²SCAN+rVV10 single point, 7 runs (36 atoms, spin-polarised): from 28 s (12 k-points, cell with vacuum) to 72 s (72 k-points) on 16 vCPUs (AMD EPYC), summing to 6.5 min.", "r²SCAN+rVV10 relaxation in a fixed cell, 3 runs (36 atoms, 12 k-points, spin-polarised, cell with vacuum): from 36 s (4 steps) to 49 s (5 steps) on 16 vCPUs (AMD EPYC), summing to 2.1 min.", "r²SCAN+rVV10 single point with band energies, 5 runs (36 atoms, spin-polarised, cell with vacuum): from 52 s (8 k-points, bands at 14 k-points) to 5.4 min (12 k-points, bands at 69 k-points) on 16 vCPUs (AMD EPYC), summing to 20 min.", "HSE06 single point with band energies, 2 runs (36 atoms, spin-polarised): 2.2 min (12 k-points, bands at 7 k-points) and 6.2 min (4 k-points, bands at 5 k-points, cell with vacuum) on 32 vCPUs (AMD EPYC).", "r²SCAN+rVV10+SOC single point with band energies (36 atoms, 8 k-points, bands at 14 k-points, cell with vacuum): 2.5 min on 16 vCPUs (AMD EPYC).", "Together these used 13 vCPU-hours."]}}